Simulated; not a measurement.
{"formula": "Ta3Ni4", "space_group": "I4/mmm", "property": "electric field gradients and quadrupole couplings", "method": {"name": "r²SCAN", "program": "our DFT code", "known_error": "In our tests on 74 crystals, 83 quadrupole couplings of various elements lay typically 10% from the measured ones, and within 25% four times in five, though small ones can be far off."}, "notes": ["The gradients are for atoms at rest. Vzz is the tensor's principal value of largest size. A coupling is the size of eQVzz/h, for the isotope's tabulated quadrupole moment Q (Stone, IAEA, INDC(NDS)-0833, 2021). A site's number counts its element's sites in the structure's order.", "Spin–orbit coupling is left out, which can move the gradients at and beside Ta. In our tests it moved some heavy elements' by next to nothing, and Bi's in Bi₂Se₃ by over half."], "caution": "Some of these results are doubtful; see the notes after them.", "values": {"sites": {"Ta1": {"Vzz_1e21_V_per_m2": 4.28, "asymmetry": 0.0, "isotope": "181Ta", "quadrupole_coupling_size_MHz": 328, "highest_NQR_line_MHz": 70.3}, "Ta2": {"Vzz_1e21_V_per_m2": 8.77, "asymmetry": 0.0, "isotope": "181Ta", "quadrupole_coupling_size_MHz": 673, "highest_NQR_line_MHz": 144}, "Ni1": {"Vzz_1e21_V_per_m2": -1.13, "asymmetry": 0.0, "Vzz_axis": "along c (towards a neighbouring Ta)", "isotope": "61Ni", "quadrupole_coupling_size_MHz": 4.41, "highest_NQR_line_MHz": 2.21}, "Ni2": {"Vzz_1e21_V_per_m2": -2.77, "asymmetry": 0.0, "Vzz_axis": "along c (along its bonds to Ni and Ta)", "isotope": "61Ni", "quadrupole_coupling_size_MHz": 10.8, "highest_NQR_line_MHz": 5.42}}}, "structure": {"cell": {"a": 3.142, "c": 19.391}, "sites": [["Ta", "2a", 0, 0, 0], ["Ta", "4e", 0, 0, 0.2976], ["Ni", "4e", 0, 0, 0.1355], ["Ni", "4e", 0, 0, 0.4329]], "relaxed_in": "r²SCAN", "starting_structure": "a calculated one from the Alexandria database"}, "ground_state": {"method": "r²SCAN", "program": "our DFT code", "energy_above_hull_meV_per_atom": 30, "magnetic_order": "none"}, "notes_on_the_results": {"notes": ["By Löwdin's projections, Ni1's d orbitals hold 8.80 electrons, and dxy + dx²−y² − (dxz + dyz)/2 − dz² is +0.04, with z along the axis of Vzz; Ni2's d orbitals hold 8.81 electrons, and dxy + dx²−y² − (dxz + dyz)/2 − dz² is 0.00, with z along the axis of Vzz. These counts move charge from anions to cations, so they compare only between sites with like neighbours, and to about 0.03 electron. A positive imbalance makes Vzz more positive, but uneven p orbitals, which aren't counted, often outweigh it.", "The gradient at Ni1 and Ni2 is less sure than the known error says. In our repeats of gradients over 0.3 × 10²¹ V/m² that passed our other checks, our DFT code's and VASP's sizes differed by over a quarter at 17 of 48 sites of Ni and 12 of 44 of Ir, against 4% of all others.", "At Ta1 and Ta2, a coarser mesh of k-points may change the gradient by up to a quarter, or by 0.04 × 10²¹ V/m² where it is small."]}, "run_times": {"this_property": ["Our DFT code, r²SCAN single point with electric field gradients (7 atoms, 5,400 k-points): 17 s on 16 vCPUs (AMD EPYC).", "Our DFT code, r²SCAN single point with electric field gradients (7 atoms, 2,048 k-points): 35 s on 4 vCPUs (AMD EPYC).", "Our DFT code, r²SCAN single point (7 atoms, 1,024 k-points): 23 s on 4 vCPUs (AMD EPYC).", "Together these used 8.4 vCPU-minutes."]}}